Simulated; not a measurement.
{"formula": "YNb2Fe9", "space_group": "R-3m", "property": "Bader charges", "method": {"name": "r²SCAN, with Bader's analysis of the density", "program": "our DFT code", "known_error": "In our tests on over 100 crystals, our DFT code's and VASP's mean charges of an element differed by 0.01 e in the median, and by about 0.3 e at most, in perchlorates, where our DFT code's match a calculation with all the electrons."}, "notes": ["Sites are numbered by element in the order of the structure's list, and are given only where an element's atoms differ by 0.05 e or more.", "A Bader charge is not an oxidation state: in a salt it's usually smaller, and in an alloy it also counts how the atoms share the space.", "Our own script averages the atoms' charges, and gives any maximum of the density on a bond between two like atoms of a non-metal or metalloid to those atoms.", "Electrons between the atoms, as in an electride, count as an atom's unless the density has a maximum there.", "The remaining notes are on the crystal's structure and ground state.", "r²SCAN puts the magnetic metals Cr, Fe and Co too low in energy beside many of their compounds, so one that has been made can seem unstable, most of all where that element is among its competing phases.", "r²SCAN can give a metal moments that are too large, or that the real one lacks, and can choose the wrong order."], "structure": {"cell": {"a": 4.954, "c": 23.734}, "sites": [["Y", "3a", 0, 0, 0], ["Nb", "6c", 0, 0, 0.1443], ["Fe", "3b", 0, 0, 0.5], ["Fe", "6c", 0, 0, 0.3332], ["Fe", "18h", 0.1655, 0.8345, 0.2477]], "relaxed_in": "r²SCAN", "starting_structure": "a calculated one from the Alexandria database"}, "values": {"mean_charges_e": {"Y": 1.64, "Nb": 0.89, "Fe": -0.38}, "charges_of_unlike_sites_e": {"Fe1": -0.42, "Fe2": -0.31, "Fe3": -0.4}, "mean_basin_volumes_Å3": {"Y": 14.0, "Nb": 15.6, "Fe": 13.7}}, "ground_state": {"method": "r²SCAN", "program": "our DFT code", "energy_above_hull_meV_per_atom": 7, "magnetic_order": "ferrimagnetic"}, "run_times": {"this_property": ["Our DFT code, r²SCAN single point with Bader charges (12 atoms, 500 k-points, spin-polarised): 33 s on 16 vCPUs (AMD EPYC)."]}}